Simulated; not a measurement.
{"formula": "Rh8Zn", "space_group": "I4/mmm", "property": "optical response and colour of a metal", "method": {"name": "r²SCAN", "program": "dft", "known_error": "In our tests on 21 metals, its reflectance near 633 nm missed the measured one by 4 percentage points in the median, but by 19 to 28 in copper, TiN and AuAl₂, and in an earlier test by 38 in VN."}, "notes": ["The spectrum is that of independent particles, without local fields or spin–orbit coupling. The free electrons' damping isn't calculated, but taken as 0.1 eV. The transitions between bands are smeared by 0.1 eV, and their lifetimes, which would smooth peaks and dips, are left out.", "A reflectance is a flat surface's at normal incidence, and the colour is that of its mirror reflection in daylight. They and ε are means over polarisations. The film is free-standing and has that mean ε, and the sunlight is AM1.5G. The sphere is far smaller than the wavelength, and a value for a range is a mean over photon energy.", "These are the figures of the magnetic order that is given, and can change much with that order. The plasma energy and colour can be far off if the moments are false.", "The lowest plasmon is taken as the first energy at which ε₁ rises through zero with an ε₂ under 2, or under 5 if that zero is sharp. The strongest peak of energy loss can lie far higher. Over 8 eV ε₁ often grazes zero, so the plasmon can be many eV wide, and another zero could have counted. Its energy hasn't been tested against measurement."], "caution": "The crystal's structure or ground state is in some doubt; see the notes after the results.", "structure": {"cell": {"a": 8.076, "c": 3.802}, "sites": [["Rh", "8h", 0.3324, 0.3324, 0], ["Rh", "8i", 0.334, 0, 0], ["Zn", "2a", 0, 0, 0]], "relaxed_in": "r²SCAN", "starting_structure": "a calculated one from the Open Quantum Materials Database"}, "values": {"unscreened_plasma_energy_of_free_electrons_eV": 4.89, "least_unscreened_plasma_energy_over_polarisations_eV": 4.79, "polarisation_of_plasmon_and_onset": "none, as they are those of the mean ε", "lowest_plasmon_eV": 8.67, "interband_onset_eV": null, "reflectance_percent": {"450 nm": 74, "550 nm": 77, "633 nm": 79, "650 nm": 79}, "permittivity_at_633_nm": {"ε1": -29, "ε2": 31}, "interband_ε2": {"0.5 eV": 249, "0.75 eV": 119, "1 eV": 85, "1.25 eV": 64, "1.5 eV": 47, "2 eV": 29, "3 eV": 15, "5 eV": 5.0}, "plasmonic_quality_−ε1/ε2_at_633_nm": 0.95, "colour_CIELAB": {"L*": 90, "a*": 0, "b*": 3, "C*": 3}, "sunlight_absorbed_by_an_opaque_piece_percent": 20, "daylight_through_a_10_nm_film_percent": 12, "width_of_hyperbolic_range_eV": 0.0, "absorption_of_a_small_sphere_in_water_um2_per_um3": {"400 to 700 nm": 8.1, "700 to 1350 nm": 1.7}, "mean_interband_ε2_from_800_to_2500_nm": 98}, "ground_state": {"method": "r²SCAN", "program": "dft", "energy_above_hull_meV_per_atom": 58, "magnetic_order": "ferromagnetic"}, "notes_on_the_results": {"notes": ["The free electrons' plasma energy is 4.89 eV (4.8 across c and 5.1 along c). With the transitions between bands, the lowest plasmon lies at 8.67 eV, where the mean ε₁ rises through zero and ε₂, with the free electrons' part, is 1.8.", "The mean ε₂ of the transitions between bands is already over 1 at 0.3 eV, the lowest energy that is looked at, so no onset is given. A clear window, in which it stays under 1 just above the plasmon, is looked for only where the plasmon lies under 5 eV.", "At 633 nm, depending on the polarisation, it reflects 77% across c and 81% along c, a contrast of 4 points.", "The absorption of a small sphere of it in water has no strong, clear peak between 0.5 and 5 eV, but rises to 93 μm² per μm³ by 5 eV. The sphere's plasmon needs ε₁ near −3.5 and a small ε₂.", "The remaining notes are on the crystal's structure and ground state.", "DFT often gives a metal weak moments that the real one lacks, so this one's may not be real.", "The ground state leaves out spin–orbit coupling, which is strong on Rh, and can change or remove the moments, and with them the order and any gap."]}, "run_times": {"this_property": ["r²SCAN single point with independent-particle optics (9 atoms, 648 k-points, 161 bands, k·p interpolation between the k-points, spin-polarised): 2.9 min on 4 vCPUs (AMD EPYC)."]}}